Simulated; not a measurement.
{"formula": "AgMg2AlSe4", "space_group": "I-42m", "property": "point defect", "of": {"defect": "Mg on Al's site"}, "method": {"name": "r²SCAN+rVV10 supercell at one k-point, searched from several starting structures in PBEsol, corrected for its size, and set against HSE06's band edges", "program": "VASP 6.6.1, with our DFT code for the band edges and the permittivity, and pydefect 0.10.1 for the correction", "known_error": "This sort of defect wasn't checked systematically, but donors' levels deeper than 0.1 eV were 0.4 eV from measured ones on average, and anion vacancies' 0.6 eV, and localised holes were up to 0.8 eV too deep; formation energies were 0.5 eV off for Schottky and Frenkel pairs, nearly all in halides, and a like calculation of neutral oxygen vacancies was 0.8 eV off."}, "notes": ["Charges from +3 to −1 were calculated, in a supercell of 48 atoms whose images lie 11.0 Å apart. There, at one mean-value k-point, away from Γ, VASP relaxed 15 defect structures with PBEsol, and then, with r²SCAN+rVV10, the best at each charge that the defect held. A relaxation stops, often at its first step in the second functional, once it is predicted to gain under 4 meV more in the first or 8 meV in the second, and that gain is counted. One that runs out of steps may have up to 50 meV left. The size correction (after Kumagai and Oba) uses a static permittivity of 7.2 to 7.4 by axis.", "The remaining notes are on the crystal's structure and ground state.", "r²SCAN+rVV10 puts Cu's and Ag's filled d levels too high, so such a compound's gap is typically 0.6 to 1.1 eV too narrow, and can close."], "caution": "Some of these results are doubtful; see the notes after them.", "values": {"host_band_gap_eV": 2.91, "stable_charges": [0, -1], "further_charges_may_be_stable": true, "transition_levels": [{"charges": "0/-1", "above_valence_band_eV": 0.76, "below_conduction_band_eV": 2.14}], "formation_energy_with_fermi_level_at_valence_band_top_eV": {"+1": 2.03, "0": 1.14, "-1": 1.9}, "formation_energy_with_fermi_level_in_mid_gap_eV": 0.45, "growth_for_these_energies": {"favours_the_defect": "most", "chemical_potentials_from_elements_at_0_K_eV": {"Mg": -2.88, "Al": -2.56}, "in_equilibrium_with": ["the phases into which the crystal would decompose, in its place", "solid MgSe from the Materials Project", "solid AgAlSe₂ from the Materials Project", "solid Ag₂Se from the Materials Project", "solid MgSe₂ from the Materials Project"]}, "opposite_growth": {"chemical_potentials_from_elements_at_0_K_eV": {"Mg": -2.36, "Al": -1.68}, "in_equilibrium_with": ["the phases into which the crystal would decompose, in its place", "elemental Ag", "solid MgSe from the Materials Project", "solid AgAlSe₂ from the Materials Project", "solid MgAl₂Se₄ (structure by analogy)"], "adds_to_formation_energy_eV": 0.36}, "unpaired_electrons": {"0": 1, "-1": 0}}, "structure": {"cell": {"a": 5.972, "c": 11.287}, "sites": [["Ag", "2a", 0, 0, 0], ["Mg", "4d", 0, 0.5, 0.25], ["Al", "2b", 0, 0, 0.5], ["Se", "8i", 0.2305, 0.2305, 0.3775]], "relaxed_in": "r²SCAN+rVV10", "starting_structure": "a calculated one from the Alexandria database"}, "ground_state": {"method": "r²SCAN+rVV10", "program": "our DFT code", "energy_above_hull_meV_per_atom": 10, "magnetic_order": "none"}, "notes_on_the_results": {"notes": ["Aligned by the mean electrostatic potential, HSE06's valence-band top lies 0.43 eV below r²SCAN+rVV10's, and its conduction-band bottom 0.12 eV above r²SCAN+rVV10's, whose gap is 2.35 eV with the supercell's settings. Unless it is said below, a deep level stays put while those edges move, so its depth changes by that edge's shift.", "At the level (0/−1) the hole is localised on and around one Ag (one with 4 Se neighbours), though it is at the point of spreading. Its energy is taken from the orbital that it empties, in the distorted cell with that orbital filled, since r²SCAN would spread it out, and moves with the valence-band top from r²SCAN to HSE06. In our tests holes that spread this far over their neighbours came out 0.2 to 0.3 eV too deep in a cell of the usual size. It isn't known whether the defect can turn positive, since no starting structure put a second hole into the first one's distortion.", "At a charge of −1, it has 4 Se at 2.52 Å, where Al had 4 Se at 2.39 Å. At a charge of 0 the defect has the localised hole. 26% of its orbital is on one Ag, with 47% in all on three Se and 8% on another Ag, up to 7.0 Å away. The first Ag's 4 bonds to Se, of 2.62 to 2.67 Å, change by between −0.05 and +0.01 Å. Farther out, one Mg at 4.19 Å moves most, by 0.15 Å.", "These energies put the crystal 10 meV per atom above its competing phases of other formulas, which is within the functional's error, so it is taken as level with them, which narrows the chemical potentials' range or fixes them.", "The following capture's numbers are only for information, and aren't settled, since the carrier is loosely trapped, and in GaN such a one's emission came out 0.8 eV too low. At a charge of 0 the defect can capture an electron from the conduction-band bottom, which frees 2.14 eV. The atoms then move, by 2.3 amu^½ Å in mass-weighted distance, and give 0.23 eV to phonons, so the emission peaks at 1.91 eV. Of that relaxation, 0.10 eV is the correction for the cell's size, mostly for the ions' polarisation beyond it. The motion and its forces are only those within the cell. By the forces that set off that motion, the phonons' mean energy is 32 meV, and so the Huang–Rhys factor is 7.1. That makes the band 0.20 eV wide at half its height in the cold, and 0.27 eV at 300 K. The two states' parabolas cross 4.0 eV up, which is the classical barrier to capture without light. Any error in HSE06's gap passes into these energies.", "With the Fermi level less than 1.01 eV below the conduction-band bottom its energy is below zero, so it would form until it had pushed the Fermi level back.", "Only the nearest neighbours are listed, so longer bonds may be left out. HSE06 often makes so wide a gap too narrow, by a few tenths of an eV or, in the widest, by over 2 eV, so levels may lie further from one edge or both than is given, and one just inside the true gap may be missed. The edges' error also passes into the formation energies of charged states, and of those with a shallow or localised carrier."]}, "run_times": {"this_property": ["Our DFT code, r²SCAN single point, 2 runs (8 atoms): 6 s (75 k-points) and 15 s (200 k-points) on 4 vCPUs (Intel Xeon).", "Our DFT code, r²SCAN single point with band energies, 3 runs (8 atoms): from 6 s (75 k-points, bands at 10 k-points) to 13 s (75 k-points, bands at 50 k-points) on 4 vCPUs (Intel Xeon), summing to 28 s.", "Our DFT code, HSE06 single point with band energies (8 atoms, 75 k-points, bands at 1 k-point): 47 s on 16 vCPUs (AMD EPYC).", "Our DFT code, r²SCAN DFPT Γ-point phonons, permittivity and Born charges with their ground state (8 atoms, 75 k-points, further k-points of its own for the field's response): 67 s on 4 vCPUs (Intel Xeon 6975P-C).", "pydefect, finite-size charge corrections, 21 runs: 2 to 4 s each on 4 vCPUs, summing to 59 s.", "Its runs, timed or not, include those on the perfect crystal, and any on an element, but not those behind its hull of competing phases."]}}